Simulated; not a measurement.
{"subject": "Diffusion of one Cu adatom on Mo(110) with Ti in a quarter of its top layer", "series": ["Adatoms on Mo(110) with Ti in a quarter of its top layer, in which the adatom changes", "Cu adatoms on Mo(110), with a solute in a quarter of its top layer, in which the solute changes"], "substrate": "The cell has Mo₆₀Ti₄ and one adatom, in 10.89 × 10.89 Å at 109°, and is 22.2 Å high. It was cut from the bcc crystal (a = 3.143 Å in r²SCAN+rVV10), with close-packed rows along x, and its lowest 32 atoms are held. The added element's arrangement is a chosen model, p(2×2), and wasn't compared with others, such as mixed, clustered or misfitted ones. The clean slab was relaxed in each semilocal method, also from one random shake, which found nothing lower by over 0.02 eV. No other reconstruction was tried, whatever the real face does.", "method": {"r²SCAN+rVV10": "Plane-wave PAW in the DFT code, with a cutoff of 450 eV (the middle of a smooth one), 3 × 3 k-points centred on Γ, Gaussian smearing of 0.15 eV extrapolated to zero, and a dipole correction. Sites and saddles were run without spin, unless a test of each found a lower magnetic state. Each site and saddle is converged to 0.03 eV/Å on DFT's own forces, and each saddle's DFT curvature along its path is negative or nearly zero, unless a doubt says otherwise. Forces had an SCF tolerance of 1e-6 eV an atom, which is looser than the default. Each energy had the default, and the program's search for lower electronic states.", "PBEsol": "Converged in the same way at its own lattice constant (-0.4%), with a cutoff of 420 eV. Its points began at r²SCAN+rVV10's, and it had no search of its own for other sites or paths.", "RPBE": "Converged in the same way at its own lattice constant (+1.0%), with a cutoff of 420 eV. Its points began at r²SCAN+rVV10's, and it had no search of its own for other sites or paths.", "search": "The learned potential PET-MAD-S v1.6.0 and then PET-OMat-S v1.0.0, corrected to this case's 16 r²SCAN+rVV10 points, proposed the structures. From 14 unlike places it found 2 sites and traced 4 paths between sites, and 5 exchanges with one surface atom, of which DFT followed the lowest if it came within about 0.6 eV of the hops. Every energy here is DFT's, but which sites a saddle joins, and the stability of each point in other directions, rest on that corrected potential. An exchange that DFT didn't follow can still end far below the adatom's lowest site.", "left_out": "The energies have no zero-point or thermal part, and no spin–orbit coupling. The cell is neutral, and the surface has no defects but those named."}, "known_errors": ["No measurement on a strained, capped, alloyed or partly covered metal was compared. Against 87 measured barriers on flat faces, mostly of metals, r²SCAN+rVV10's median error is 26% (0.08 eV), more often too high than too low, which misses our mark of 20%. Between cases that share an adatom or a substrate and differ by over 0.1 eV, it has the right order in 169 of 186 pairs, with a mean error of 47% of the mean difference. The measurements have errors too, and those of different laboratories sometimes differ severalfold. On the 67 that all three have, the median errors are 25% in r²SCAN+rVV10, 26% in PBEsol and 19% in RPBE.", "Against 26 measured adsorption energies of metal atoms, nearly all on metals, r²SCAN+rVV10's median error is 26% (0.53 eV; always guessing the measured median gives 15%), and it binds too strongly in 21. That misses our mark of 10%.", "A harder search from other starts, begun on another potential, was made for 24 random cases of this sort. It changed none of 31 barriers by over 0.03 eV, and 2 more had a value in only one of the searches. Rearranged structures are only met by chance, and it met one over 0.1 eV below the usual search's lowest in 1 of those cases. In one its lowest site was 1.6 eV (20%) higher.", "In 15 random cases on flat metals, two more layers with a finer k-mesh and more vacuum changed barriers by a mean of 0.01 eV (2% of their mean size) and at most 0.03 eV, and adsorption energies by a mean of 0.04 eV (1% or less of their mean size) and at most 0.14 eV. In 1 case the larger cell gave no barrier. In one more the two cells' lowest sites were unlike structures, 2.8 eV apart.", "In 11 random cases on flat metals, a wider cell changed barriers by a mean of 0.01 eV (3% of their mean size) and at most 0.07 eV, and adsorption energies by a mean of 0.04 eV (1% of their mean size) and at most 0.11 eV. In one more the two cells' lowest sites were unlike structures, 1.1 eV apart."], "meanings": "An adsorption energy is from the clean slab and the free atom, and is negative where the atom binds. A barrier for hopping is the highest saddle on the lowest route that was found from the adatom's lowest site to a copy of it, less that site's energy. A structure counts as rearranged, and not as a site, if an atom of the slab has left its place, or if the adatom lies over 2 Å below where it would touch the slab from above (by covalent radii).", "energies_eV": {"barrier for hopping, in the easiest direction": {"r²SCAN+rVV10": 0.413, "PBEsol": 0.428, "RPBE": 0.357}, "adsorption energy": {"r²SCAN+rVV10": -3.828, "PBEsol": -3.81, "RPBE": -3.024}}, "agreement_between_methods": ["The barrier for hopping spans 0.071 eV among these 3 methods, or 18% of their mean size.", "The adsorption energy spans 0.804 eV among these 3 methods, or 23% of their mean size.", "They agree on the sign of each energy that more than one of them gives."], "rates_per_second": {"about": "At 25, 100, 250 and 400 °C, for crossing one copy of that saddle from the site that its barrier counts from, by transition-state theory with no tunnelling or recrossing. Every method takes r²SCAN+rVV10's prefactors, which treat the adatom alone, on a held slab, as a quantum harmonic oscillator. The prefactors haven't been checked against measurements, and an error of 0.1 eV in a barrier changes a rate 49-fold at 25 °C and 5.6-fold at 400 °C.", "hopping, in the easiest direction": {"prefactor": "1.9e12, 1.9e12, 1.9e12, 1.9e12 (from vibrations of 1.8, 3.1 and 5.3 THz at the site, and 2.8 and 5.4 THz across the saddle)", "r²SCAN+rVV10": "1.9e5, 4.9e6, 2.0e8, 1.5e9", "PBEsol": "1.1e5, 3.1e6, 1.4e8, 1.2e9", "RPBE": "1.7e6, 2.8e7, 6.8e8, 4.0e9", "fastest_over_slowest": "16, 9.1, 4.8, 3.4"}}, "routes_in_r²SCAN+rVV10": {"barrier for hopping, in the easiest direction": "Routes of this height span the whole plane. On the corrected potential one of them has 2 moves, of 2.3 and 3.1 Å, and advances by (-1.8, 5.1) Å."}, "sites_and_saddles_in_r²SCAN+rVV10": {"lowest site": {"place": "0.4 Å from a threefold site", "nearest_neighbours_A": "2 Mo at 2.54, 1 Mo at 2.66", "height_over_the_clean_slab's_outermost_atom_A": 1.84, "most_displaced_atom_of_the_slab": "Mo, by 0.05 Å", "adatom's_Bader_charge_e": -0.34, "adatom's_Hirshfeld_moment_muB": 0.0, "change_in_the_work_function_eV": -0.12, "atoms_around_the_adatom_A": "Cu 0.00 0.00 0.00; Mo -0.59 -1.56 -1.91; Mo 1.27 1.07 -1.91; Mo -1.52 1.08 -1.90; Ti 2.11 -1.49 -1.80; Mo 0.34 -0.24 -4.02; Ti 0.32 3.61 -1.83; Ti -3.30 -1.51 -1.83"}, "saddle of the hop": {"energy_over_the_lowest_site_eV": 0.413, "place": "a short bridge", "nearest_neighbours_A": "1 Mo at 2.44, 1 Ti at 2.50", "height_over_the_clean_slab's_outermost_atom_A": 1.96, "most_displaced_atom_of_the_slab": "Ti, by 0.06 Å", "adatom's_Bader_charge_e": -0.34, "adatom's_Hirshfeld_moment_muB": 0.0, "change_in_the_work_function_eV": -0.16, "adatom's_rough_share_of_the_motion_along_the_path": 0.97, "atoms_around_the_adatom_A": "Cu 0.00 0.00 0.00; Mo -0.43 1.24 -2.06; Ti 0.51 -1.39 -2.01; Mo -2.20 -1.33 -2.00; Mo 2.30 1.20 -2.01; Mo -3.13 1.23 -2.03; Mo 3.23 -1.36 -2.03"}, "other site 1": {"energy_over_the_lowest_site_eV": 0.095, "place": "a long bridge (the lattice's own site)", "nearest_neighbours_A": "1 Mo at 2.48, 1 Ti at 2.52, 1 Mo at 2.89, 1 Mo at 2.90", "height_over_the_clean_slab's_outermost_atom_A": 1.84, "most_displaced_atom_of_the_slab": "Ti, by 0.06 Å", "adatom's_Bader_charge_e": -0.37, "adatom's_Hirshfeld_moment_muB": 0.0, "change_in_the_work_function_eV": -0.14, "atoms_around_the_adatom_A": "Cu 0.00 0.00 0.00; Mo 0.89 1.28 -1.93; Ti -0.98 -1.37 -1.88; Mo 1.75 -1.33 -1.87; Mo -1.85 1.22 -1.87; Mo -0.04 -0.04 -4.06"}}, "clean_surface": {"work_function_eV": {"r²SCAN+rVV10": 4.68, "PBEsol": 4.63, "RPBE": 4.35}, "top_layer's_d_band_centre_from_the_Fermi_level_eV": {"r²SCAN+rVV10": {"Mo": -0.05, "Ti": 1.22}}}, "free_atom": {"moment_muB": {"r²SCAN+rVV10": 1.0, "PBEsol": 1.0, "RPBE": 1.0}}, "run_times": ["r²SCAN+rVV10 relaxation of a bulk metal in the DFT code (1 atoms): 9 s on 8 vCPUs (AMD EPYC).", "r²SCAN+rVV10 relaxation of a clean slab (64 atoms): 448 s on 16 vCPUs (AMD EPYC).", "search for sites and paths on the learned potential PET-MAD-S v1.6.0 (65 atoms): 270 s on 8 vCPUs (AMD EPYC).", "r²SCAN+rVV10 single points that steer the search in the DFT code, 3 runs (65 atoms): 47 to 235 s each on 16 vCPUs (AMD EPYC, Intel Xeon).", "search for sites and paths on the learned potential PET-OMat-S v1.0.0, corrected to the DFT points so far, 2 runs (65 atoms): 130 to 590 s each on 8 vCPUs (AMD EPYC, Intel Xeon).", "r²SCAN+rVV10 points that settle a minimum, and its search for lower states, in the DFT code, 2 runs (65 atoms): 557 to 700 s each on 16 vCPUs (AMD EPYC).", "r²SCAN+rVV10 points that settle a saddle, and its search for lower states, in the DFT code (65 atoms): 926 s on 16 vCPUs (Intel Xeon).", "r²SCAN+rVV10 single point of a clean slab, with the search for lower states, in the DFT code (64 atoms): 565 s on 16 vCPUs (AMD EPYC).", "r²SCAN+rVV10 states of a free atom in the DFT code (1 atoms): 31 s on 8 vCPUs (AMD EPYC).", "r²SCAN+rVV10 single points for the adatom's vibrations in the DFT code, 2 runs (65 atoms): 261 to 403 s each on 16 vCPUs (AMD EPYC, Intel Xeon).", "PBEsol relaxation of a bulk metal in the DFT code (1 atoms): 7 s on 8 vCPUs (AMD EPYC).", "PBEsol relaxation of a clean slab, 2 runs (64 atoms): 37 to 326 s each on 16 vCPUs (AMD EPYC).", "PBEsol single point of a clean slab, with the search for lower states, in the DFT code (64 atoms): 354 s on 16 vCPUs (AMD EPYC).", "PBEsol states of a free atom in the DFT code (1 atoms): 11 s on 8 vCPUs (AMD EPYC).", "PBEsol points that settle a minimum, and its search for lower states, in the DFT code, 2 runs (65 atoms): 324 to 441 s each on 16 vCPUs (Intel Xeon, Intel Xeon 6975P-C).", "PBEsol points that settle a saddle, and its search for lower states, in the DFT code (65 atoms): 268 s on 16 vCPUs (AMD EPYC).", "RPBE relaxation of a bulk metal in the DFT code (1 atoms): 7 s on 8 vCPUs (AMD EPYC).", "RPBE relaxation of a clean slab, 2 runs (64 atoms): 28 to 434 s each on 16 vCPUs (AMD EPYC).", "RPBE single point of a clean slab, with the search for lower states, in the DFT code (64 atoms): 359 s on 16 vCPUs (AMD EPYC).", "RPBE states of a free atom in the DFT code (1 atoms): 11 s on 8 vCPUs (AMD EPYC).", "RPBE points that settle a minimum, and its search for lower states, in the DFT code, 2 runs (65 atoms): 203 to 599 s each on 16 vCPUs (AMD EPYC).", "RPBE points that settle a saddle, and its search for lower states, in the DFT code (65 atoms): 485 s on 16 vCPUs (Intel Xeon)."]}